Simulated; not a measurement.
{"formula": "Au3SbS3", "space_group": "R3c", "property": "point defect", "of": {"defect": "O on S's site"}, "method": {"name": "HSE06 supercell at one k-point, with the atoms held where r²SCAN left them after a search in PBEsol, and corrected for its size", "program": "VASP 6.6.1, with our DFT code for the band gap and the permittivities, and pydefect 0.10.1 for the correction"}, "notes": ["Charges from +2 to −2 were calculated, in a supercell of 56 atoms whose images lie 11.0 Å apart. There, at one mean-value k-point, away from Γ, VASP relaxed 18 defect structures with PBEsol, and then, with r²SCAN, the best at each charge that the defect held. A relaxation stops, often at its first step in the second functional, once it is predicted to gain under 4 meV more in the first or 8 meV in the second, and that gain is counted. One that runs out of steps may have up to 50 meV left. The size correction (after Kumagai and Oba) uses a static permittivity of 11.7 to 12.6 by axis.", "An electron that might trap itself beside it wasn't sought. Only the nearest neighbours are listed, so longer bonds may be left out.", "The remaining notes are on the crystal's structure and ground state.", "The gap in r²SCAN is typically 20 to 30% too narrow, by our tests."], "caution": "The crystal's structure or ground state is in some doubt; see the notes after the results.", "structure": {"cell": {"a": 10.952, "c": 9.267}, "sites": [["Au", "18b", 0.0628, 0.281, 0], ["Sb", "6a", 0, 0, 0.3147], ["S", "18b", 0.2102, 0.4445, 0.831]], "relaxed_in": "r²SCAN", "starting_structure": "a guess, made by putting other elements into another crystal's structure, and relaxing or resizing it with learned potentials"}, "values": {"host_band_gap_eV": 2.01, "stable_charges": [0], "transition_levels": []}, "ground_state": {"method": "r²SCAN", "program": "our DFT code", "energy_above_hull_meV_per_atom": 3, "magnetic_order": "none"}, "notes_on_the_results": {"notes": ["VASP then ran HSE06 on two of the defect's structures and on the perfect cell, with the atoms held. Those are the states that were stable in r²SCAN or might become so, and the hybrid hasn't tested any other charge. The valence-band top is the perfect cell's highest level, moved by r²SCAN's step from its k-point to the true top, and the gap of 2.0 eV is HSE06's by our DFT code. These values leave out spin–orbit coupling, which narrows the ground state's gap by 0.09 eV.", "The defect is neutral at every Fermi level, with no level found in the gap. No positive state was found to be stable in the gap. No negative state was found to be stable in the gap (though the crossing (0/−2) lies only 0.10 eV inside the conduction band).", "Counting from the valence-band top, the study from r²SCAN's energies, in the same gap, has (0/−2) unsettled at 1.97 eV.", "At a charge of 0, it has 1 Sb at 2.00 Å and 2 Au at 2.10 Å, where S had 2 Au at 2.32 Å and 1 Sb at 2.53 Å, and lies 0.4 Å off the site.", "The remaining notes are on the crystal's structure and ground state.", "Learned potentials relaxed some other structures of this formula and put them higher, and DFT didn't calculate them, so one may still be lower."], "on_the_method": {"known_error": "This sort of defect wasn't checked systematically, but donors' levels deeper than 0.1 eV were 0.3 eV from measured ones on average, and anion vacancies' 0.5 eV."}}, "run_times": {"this_property": ["Our DFT code, r²SCAN single point (14 atoms, 54 k-points): 14 s on 4 vCPUs (Intel Xeon).", "Our DFT code, HSE06 single point with band energies (14 atoms, 54 k-points, bands at 4 k-points): 2.9 min on 16 vCPUs (Intel Xeon).", "Our DFT code, r²SCAN single point with band energies (14 atoms, 4×4×4 k-mesh, bands at 4 k-points): 12 s on 4 vCPUs (Intel Xeon).", "Our DFT code, r²SCAN DFPT Γ-point phonons, permittivity and Born charges with their ground state (14 atoms, 54 k-points, further k-points of its own for the field's response): 61 s on 16 vCPUs (AMD EPYC).", "pydefect, finite-size charge corrections, 18 runs: 1 to 3 s each on 4 vCPUs (AMD EPYC), summing to 40 s.", "Its runs, timed or not, include those on the perfect crystal, and the semilocal search for the defect's structures."]}}